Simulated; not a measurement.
{"property": "core-level binding energies and their shifts (XPS)", "surface": "β-Si₃N₄(0001) with 6.0 NH₂ and 6.0 NH per nm²", "species": "What this step leaves on the surface.", "step": "Hydrogen abstraction by a radical, on β-Si₃N₄(0001) with 6.0 NH₂ and 6.0 NH per nm²: first SiH(NMe₂)₃ binds at N–H and loses NMe₂ as HNMe₂; and in this step the radical H takes a hydrogen from the grafted group's NMe₂", "equation": "N–SiH(NMe₂)₂* + H → N–SiH(NMe₂)(NMeCH₂)* + H₂", "notation": "A star marks what is bound to the surface. The atoms before a grafted atom count the surface's hydrogens that its ligands have taken, and it may be bonded to more. NMe₂ is dimethylamido.", "molecules": ["SiH(NMe₂)₃, tris(dimethylamino)silane (3DMAS)", "H, hydrogen atom"], "structure_from": "r²SCAN+rVV10 in our DFT code relaxed it, after a search with a learned potential. In that functional the step's energy is -0.61 eV, where a negative one is downhill. That doesn't show that the step occurs, and the product may have lower forms.", "series": ["Core levels after a step on several surfaces: first SiH(NMe₂)₃ binds at X–H and loses NMe₂ as HNMe₂; and in this step the radical H takes a hydrogen from the grafted group's NMe₂, changing the surface", "Core levels after a step on β-Si₃N₄(0001) with 6.0 NH₂ and 6.0 NH per nm²: first SiH(NMe₂)₃ binds at N–H and loses NMe₂ as HNMe₂; and in this step the radical R takes a hydrogen from the grafted group's NMe₂, changing the radical R"], "slab": "The slab was cut from the bulk crystal, with five atomic planes. Its lowest layers are held at the bulk's places, and their cut bonds are capped with H. Its top was annealed with the learned potential PET-MAD-S 1.6, and r²SCAN+rVV10 then chose among several forms. Here its cell has 46 Si, 71 N, 56 H and 4 C in all, on 1.50 nm², which makes 0.67 of the added species per nm². The crystal's own narrow channels run straight through the slab, to its held back.", "definition": "A binding energy is the energy that takes one electron out of that atom's core shell, with the other electrons relaxed and the nuclei held, as in the main line of an X-ray photoelectron spectrum (XPS). It counts from the clean face's vacuum level, with the substrate's own lines held where they are on the clean face, as spectra are aligned in practice. A measured spectrum counts from the sample's Fermi level, and so lies several eV lower, so it's the distances between the lines here, the substrate's included, that compare with one. A shift is this line less the other, so that a positive one is a higher binding energy. Its initial-state part is the change in the depth of the shell's Kohn–Sham level without a hole, and its final-state part is the rest, which is negative where the hole is better screened. Satellites, multiplets and vibrations are left out.", "method": "Plane-wave PAW DFT in VASP 6.6.1, in r²SCAN, HSE06 and PBEsol, all on that one structure, with a cutoff of 450 eV, real-space projectors, Gaussian smearing of 0.05 eV, the Γ point, and the Coulomb kernel cut off across the vacuum. The PAW files are Si_GW, N_GW, H and C. Each energy is the difference of two self-consistent total energies, with and without the hole (ΔSCF). The hole is spherical and has no spin, and the rest of the core is frozen. The runs are spin-polarised, with the total moment held at 1 μB. The electron leaves the slab. Our own classical correction turns the thin slab, with a hole in every cell, into a thick solid with one hole. It treats the hole as a charge in a layered dielectric (after Komsa and Pasquarello, Phys. Rev. Lett. 110, 095505, 2013), whose permittivity is the slab's own answer to a field in r²SCAN. With a hole the bands' fillings are held, with few or no empty bands, so VASP's warnings of too few bands and of their order are expected. The energy is minimised until a step gains under 3 meV, or for at most 21 steps (twice, if those still gain over 30), in PBEsol from the ground state's orbitals, and then in each other functional from the last one's. That aims at the state which grows out of the ground state, though where the hole pulls an empty level down, electrons can drift into it. Charges are Bader's, from critic2, and count the hole's own. They're only a rough guide to a shift, since a hole makes its atom's basin swell, and the border between two atoms of one element moves easily. So a species' gain of Bader electrons overstates what the hole draws from the slab, most of all where its atom is bonded to the surface. A bond here is a distance within about 0.4 Å of the sum of two covalent radii. For H that is 0.3 Å, so a line's fragment may be named without an H that bridges to the surface.", "scale": "The calculation gives only differences, so each functional is made to match one measured line of each element, which no shift depends on: Si 2p3/2 at 107.1 eV in SiH4 gas (our estimate from the 107.3 eV that Ozaki et al., 2016 give for Si 2p, which we take for the doublet's centre); N 1s at 405.52 eV in NH3 gas (as given by Jana and Herbert, 2023); C 1s at 290.84 eV in CH4 gas (as given by Wang and Chong, 2025).", "known_errors": "Our lab check was on OH, water and small molecules on oxides, half of them on TiO₂. r²SCAN missed 14 measured shifts between two lines of one element in one sample by 0.30 eV on average, or 11% of their mean size (HSE06 by 0.31 eV and PBEsol by 0.29 eV), and by 1.1 at most, and had the right sign in 14 of the 14 of 0.2 eV or more. It missed 4 distances between lines of unlike elements by 0.34 eV on average, or 0.16% (HSE06 by 0.26 eV and PBEsol by 0.53 eV), and by 0.5 at most. That met our own marks. It had no case like this one, with such a species on this sort of substrate, so these values' errors may be larger. On the molecules by which we chose the PAW files, r²SCAN's shifts differed on average from those of all-electron PySCF, whose whole core relaxes, by 0.18 eV for Si (7%; 6 molecules; 0.11 eV in the final-state part alone), 0.04 eV for N (1%; 8 molecules; 0.02 eV in the final-state part alone) and 0.05 eV for C (1%; 10 molecules; 0.03 eV in the final-state part alone). In tests on a few insulators and semiconductors, a line moved by 0.03 eV on average and 0.16 at most with the holes twice as far apart, at the same coverage (21 holes, in PBEsol); by 0.03 eV on average and 0.10 at most with a thicker slab (9 holes, in PBEsol); by 0.01 eV on average and 0.08 at most with a finer k-mesh (15 holes, in PBEsol); by 0.03 eV on average and 0.13 at most with a cutoff of 600 eV and exact projectors (9 holes, in r²SCAN). Between our thin slabs of one compound, the distance of the substrate's own lines from each other varies by up to about 0.4 eV (0.7 in SrTiO₃). No shift of a surface species from a free molecule was checked against measurements, and such a one also has the error of the face's vacuum level. The lines are for this coverage, and include the field of the species in the other cells. In three PBEsol tests outside metals, a quarter of the coverage moved a line by 0.14 to 0.37 eV, or 14 to 27% of the species' change to the vacuum level. A line also depends on its structure: bonds 0.02 Å shorter moved one molecule's Hf 4f by 0.22 eV.", "substrate": {"about": "Its own lines are of a hole on one atom near the clean slab's middle, which is only 4 Å under its outermost atoms, moved by their initial-state shifts to the mean of that element's atoms there.", "binding_energy_eV": {"Si 2p3/2": {"r²SCAN": 104.67, "HSE06": 104.68, "PBEsol": 104.55}, "N 1s": {"r²SCAN": 400.42, "HSE06": 400.44, "PBEsol": 400.55}}, "standard_deviation_of_those_atoms'_levels_in_r²SCAN_eV": {"Si": 0.05, "N": 0.1}, "electronic_permittivity_in_the_slab's_middle_in_r²SCAN": 4.1, "change_of_the_vacuum_level_from_the_clean_face's_in_r²SCAN_eV": 0.3}, "lines": [{"line": "Si 2p3/2", "atom": "Si1", "which_is": "Si in C4H12N2Si, bonded to H and 2 N, and to N of the surface", "atoms_like_it_with_itself": 1, "bond_lengths_ang": {"H": [1.49], "N": [1.71, 1.75], "surface N": [1.7]}, "height_over_the_clean_face's_outermost_heavy_atom_ang": 1.6, "binding_energy_eV": {"r²SCAN": 105.14, "HSE06": 105.18, "PBEsol": 105.06}, "shifts": [{"from": "the substrate's own line", "eV": {"r²SCAN": 0.47, "HSE06": 0.5, "PBEsol": 0.51}, "initial-state_part_in_r²SCAN_eV": 0.08, "final-state_part_in_r²SCAN_eV": 0.39}, {"from": "free SiH(NMe2)3's Si bonded to H and 3 N", "eV": {"r²SCAN": -1.02, "HSE06": -1.02, "PBEsol": -1.03}, "initial-state_part_in_r²SCAN_eV": -0.06, "final-state_part_in_r²SCAN_eV": -0.96}], "in_r²SCAN": {"bader_charge_without_and_with_the_hole_e": [2.98, 2.76], "species'_gain_of_bader_electrons_with_the_hole": 0.31, "correction_for_the_hole's_images_already_included_eV": 2.39}}, {"line": "N 1s", "atom": "N2", "which_is": "N in C4H12N2Si, bonded to 2 C and Si", "atoms_like_it_with_itself": 1, "bond_lengths_ang": {"C": [1.45, 1.45], "Si": [1.71]}, "height_over_the_clean_face's_outermost_heavy_atom_ang": 2.6, "binding_energy_eV": {"r²SCAN": 402.68, "HSE06": 402.69, "PBEsol": 402.82}, "shifts": [{"from": "the substrate's own line", "eV": {"r²SCAN": 2.26, "HSE06": 2.26, "PBEsol": 2.27}, "initial-state_part_in_r²SCAN_eV": 1.43, "final-state_part_in_r²SCAN_eV": 0.83}, {"from": "free SiH(NMe2)3's N bonded to 2 C and Si", "eV": {"r²SCAN": -1.07, "HSE06": -1.1, "PBEsol": -1.09}, "initial-state_part_in_r²SCAN_eV": -0.22, "final-state_part_in_r²SCAN_eV": -0.85}], "in_r²SCAN": {"bader_charge_without_and_with_the_hole_e": [-1.56, -1.33], "species'_gain_of_bader_electrons_with_the_hole": 0.11, "correction_for_the_hole's_images_already_included_eV": 2.51}}, {"line": "N 1s", "atom": "N3", "which_is": "N in C4H12N2Si, bonded to 2 C and Si", "atoms_like_it_with_itself": 1, "bond_lengths_ang": {"C": [1.38, 1.45], "Si": [1.75]}, "height_over_the_clean_face's_outermost_heavy_atom_ang": 2.4, "binding_energy_eV": {"r²SCAN": 403.02, "HSE06": 403.05, "PBEsol": 403.22}, "shifts": [{"from": "the substrate's own line", "eV": {"r²SCAN": 2.6, "HSE06": 2.61, "PBEsol": 2.67}, "initial-state_part_in_r²SCAN_eV": 1.9, "final-state_part_in_r²SCAN_eV": 0.7}, {"from": "free SiH(NMe2)3's N bonded to 2 C and Si", "eV": {"r²SCAN": -0.73, "HSE06": -0.74, "PBEsol": -0.69}, "initial-state_part_in_r²SCAN_eV": 0.25, "final-state_part_in_r²SCAN_eV": -0.98}], "in_r²SCAN": {"bader_charge_without_and_with_the_hole_e": [-1.58, -1.35], "species'_gain_of_bader_electrons_with_the_hole": 0.11, "moment_without_and_with_the_hole_muB": [0.13, 0.07], "correction_for_the_hole's_images_already_included_eV": 2.46}}, {"line": "C 1s", "atom": "C4", "which_is": "C in C4H12N2Si, bonded to 3 H and N", "atoms_like_it_with_itself": 3, "bond_lengths_ang": {"H": [1.09, 1.1, 1.1], "N": [1.45]}, "height_over_the_clean_face's_outermost_heavy_atom_ang": 4.0, "binding_energy_eV": {"r²SCAN": 290.12, "HSE06": 290.13, "PBEsol": 290.09}, "shifts": [{"from": "free SiH(NMe2)3's C bonded to 3 H and N", "eV": {"r²SCAN": -1.01, "HSE06": -1.01, "PBEsol": -1.02}, "initial-state_part_in_r²SCAN_eV": -0.29, "final-state_part_in_r²SCAN_eV": -0.72}], "in_r²SCAN": {"bader_charge_without_and_with_the_hole_e": [0.36, -0.74], "species'_gain_of_bader_electrons_with_the_hole": 0.09, "range_of_the_like_atoms'_initial-state_shifts_from_this_one_eV": [-0.12, 0.12], "correction_for_the_hole's_images_already_included_eV": 2.66}}, {"line": "C 1s", "atom": "C5", "which_is": "C in C4H12N2Si, bonded to 2 H and N", "atoms_like_it_with_itself": 1, "bond_lengths_ang": {"H": [1.08, 1.08], "N": [1.38]}, "height_over_the_clean_face's_outermost_heavy_atom_ang": 2.8, "doubt": "Its energy was slow to settle, probably as electrons drifted into a level that the hole pulls down. So every functional's value may include some or all of that transfer, and a measured line may be split, or lie higher. The atom has a moment, so its measured line is split by the hole's spin, and this is only about the mean of those parts.", "binding_energy_eV": {"r²SCAN": 288.78, "HSE06": 288.82, "PBEsol": 288.67}, "shifts": [{"from": "free SiH(NMe2)3's C bonded to 3 H and N", "eV": {"r²SCAN": -2.35, "HSE06": -2.32, "PBEsol": -2.45}, "initial-state_part_in_r²SCAN_eV": -0.82, "final-state_part_in_r²SCAN_eV": -1.53}], "in_r²SCAN": {"bader_charge_without_and_with_the_hole_e": [0.32, -0.64], "species'_gain_of_bader_electrons_with_the_hole": 0.19, "moment_without_and_with_the_hole_muB": [0.38, 0.24], "correction_for_the_hole's_images_already_included_eV": 2.43}}, {"line": "N 1s", "atom": "N6", "which_is": "surface N bonded to H and Si, and to Si of the species", "atoms_like_it_with_itself": 1, "bond_lengths_ang": {"H": [1.03], "Si": [1.73], "species Si": [1.7]}, "hydrogen_bonds": ["accepted from N, 2.38 Å from the H", "donated to N, 1.95 Å from the H"], "height_over_the_clean_face's_outermost_heavy_atom_ang": 0.0, "binding_energy_eV": {"r²SCAN": 401.26, "HSE06": 401.28, "PBEsol": 401.36}, "shifts": [{"from": "the substrate's own line", "eV": {"r²SCAN": 0.84, "HSE06": 0.84, "PBEsol": 0.81}, "initial-state_part_in_r²SCAN_eV": 0.47, "final-state_part_in_r²SCAN_eV": 0.37}], "in_r²SCAN": {"bader_charge_without_and_with_the_hole_e": [-2.02, -1.6], "correction_for_the_hole's_images_already_included_eV": 2.21}}], "agreement_of_the_functionals": {"shifts_whose_sign_they_agree_on": 9, "shifts_whose_sign_they_disagree_on": 0, "their_mean_span": "0.04 eV, or 3% of the shifts' mean size"}, "clean_face's_top_atoms'_binding_energies_in_r²SCAN_eV": ["N bonded to 2 H and Si, 0.0 Å deep: 402.16", "Si bonded to 4 N, 1.4 Å deep: 104.83", "N bonded to H and 2 Si, 1.5 Å deep: 400.95", "N bonded to 3 Si, 1.2 Å deep: 400.59", "Si bonded to 4 N, 2.9 Å deep: 104.71", "N bonded to 3 Si, 2.9 Å deep: 400.64"], "structure": {"about": "In Å, with z along the outward normal. The atoms with lines are numbered, and the rest of the species and the slab's nearest atoms follow.", "cell_ang": [[13.158, 0.0, 0.0], [-6.579, 11.395, 0.0], [0.0, 0.0, 23.0]], "atoms": ["Si1 0.00 0.00 0.00", "N2 1.11 -0.92 0.92", "N3 -1.55 -0.32 0.73", "C4 1.06 -0.89 2.37", "C5 -2.44 0.68 1.10", "N6 0.18 -0.43 -1.64", "H 0.13 1.48 0.12", "C -1.94 -1.67 1.08", "H -1.15 -2.37 0.79", "H -2.87 -1.96 0.57", "H -2.11 -1.77 2.16", "H -3.44 0.39 1.38", "H -2.23 1.69 0.80", "C 2.38 -1.41 0.43", "H 2.39 -1.45 -0.66", "H 2.58 -2.42 0.80", "H 3.22 -0.77 0.75", "H 1.86 -0.29 2.80", "H 0.11 -0.48 2.71", "H 1.16 -1.91 2.78", "H 0.08 -1.43 -1.83", "Si -0.29 0.46 -3.05", "H -1.15 3.08 -0.80", "H 2.37 0.06 -2.44", "H -4.58 -0.85 -0.81", "H 2.04 2.85 -0.79", "H -3.11 -0.40 -1.44", "H -1.17 -4.48 -0.79", "H -2.32 -3.51 -1.51", "H 1.18 -2.98 -2.50", "H 5.41 -0.71 -0.80", "H 4.28 0.30 -1.50", "N 0.38 2.04 -2.90", "H 4.28 -2.46 -2.46", "N -1.98 0.67 -3.14", "N 0.39 -2.85 -3.13", "N -4.07 -0.62 -1.65", "H 2.09 -4.74 -0.80", "N 0.13 -0.39 -4.51", "N 4.92 -0.47 -1.65", "N -1.66 3.33 -1.64", "H 3.50 -4.23 -1.52", "N -1.66 -4.27 -1.65", "N 2.52 -4.43 -1.66"]}, "run_times": ["the ground state of a slab in VASP, in PBEsol and then r²SCAN and then HSE06, with its answer to a field (177 atoms): 2,623 s on 16 vCPUs (Intel Xeon).", "a core hole of a slab in VASP, in PBEsol and then r²SCAN and then HSE06, 6 runs (177 atoms): 1,598 to 2,986 s each on 16 vCPUs (AMD EPYC, Intel Xeon)."]}